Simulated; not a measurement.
{"formula": "SOBr2", "space_group": "Pca2_1", "property": "band gap", "method": {"name": "HSE06, without phonons or spin–orbit coupling, but for the values that name the coupling", "program": "dft", "known_error": ""}, "notes": ["HSE06's band edges were sought on its k-mesh, at points where the ground state's bands lie at or near their edges, and where its own levels pointed to a narrower gap. So a place that symmetry doesn't fix is usually taken from those bands, and is only rough.", "Coordinates of k are in the reciprocal axes of the conventional cell."], "structure": {"cell": {"a": 11.585, "b": 3.981, "c": 17.944}, "sites": [["S", "4a", 0.0138, 0.1114, 0], ["S", "4a", 0.2381, 0.6131, 0.1636], ["Br", "4a", 0.0543, 0.9771, 0.8802], ["Br", "4a", 0.0852, 0.8666, 0.6841], ["Br", "4a", 0.1628, 0.6331, 0.4815], ["Br", "4a", 0.1939, 0.4853, 0.283], ["O", "4a", 0.0942, 0.3723, 0.0218], ["O", "4a", 0.1589, 0.8747, 0.1406]], "relaxed_in": "r²SCAN+rVV10", "starting_structure": "a calculated one from the Materials Project"}, "values": {"band_gap_eV": 3.62, "gap_type": "indirect, but nearly direct", "valence_top_at": "Γ", "conduction_bottom_at": "near k = (0.39, 0, 0)", "least_direct_gap_eV": 3.65, "least_direct_gap_at": "near k = (0.33, 0, 0)", "band_gap_with_spin_orbit_eV": 3.56}, "ground_state": {"method": "r²SCAN+rVV10", "program": "dft", "energy_above_hull_meV_per_atom": 0, "band_gap_eV": 2.79, "magnetic_order": "none"}, "notes_on_the_results": {"notes": ["At their nearest, the two edges' k-points lie 0.21 Å⁻¹ apart.", "The gap with spin–orbit coupling is HSE06's, less the 0.06 eV that the coupling takes from the gap in r²SCAN on this structure.", "The remaining notes are on the crystal's structure and ground state.", "An estimate puts this formula's other structure higher. It rests on a stored DFT result in the DFT code's r²SCAN+D4, shifted by a fit to the scale of the DFT code's r²SCAN+rVV10. Only the shift depends on a structure that a learned potential relaxed."]}, "run_times": {"this_property": ["HSE06 single point with band energies (32 atoms, 10 k-points, bands at 8 k-points): 69 s on 32 vCPUs (Intel Xeon).", "r²SCAN single point, 2 runs (32 atoms): 31 s (12 k-points) and 67 s (60 k-points) on 4 vCPUs (Intel Xeon).", "r²SCAN single point with band energies, 3 runs (32 atoms, 12 k-points): from 30 s (bands at 8 k-points) to 2.1 min (bands at 33 k-points) on 4 vCPUs, summing to 3.1 min.", "r²SCAN+SOC single point with band energies (32 atoms, 12 k-points, with a search for the band edges over many further k-points): 7.8 min on 16 vCPUs (Intel Xeon).", "Together these used 3.0 vCPU-hours.", "Of these, the runs added for a study of the band edges with spin–orbit coupling (methods run: r²SCAN, r²SCAN+SOC) used 2.4 vCPU-hours.", "A calculation may also rest on runs that weren't added for it."]}}